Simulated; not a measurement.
{"formula": "Ge2B2O5", "space_group": "P1", "property": "piezoelectric response", "method": {"name": "r²SCAN, from the Berry phases and stresses of strained cells, the Born charges and the vibrations at Γ, at 0 K", "program": "dft", "known_error": "In our tests of r²SCAN on three crystals like wurtzite, d₃₃ was 2 to 20% from the measured one, and a soft crystal's coefficients, or those whose electrons' and atoms' parts largely cancel, can be much further off."}, "notes": ["The coefficients are the independent ones of one domain, in Voigt's notation, with x along a and y in the plane of a and b. e is for a held strain, and d for a free crystal. Both change sign in the inverted crystal.", "The remaining notes are on the crystal's structure and ground state.", "The gap in r²SCAN is typically 20 to 30% too narrow, by our tests."], "structure": {"cell": {"a": 6.598, "b": 7.088, "c": 7.686, "alpha": 76.7, "beta": 77.34, "gamma": 72.99}, "sites": [["Ge", "1a", 0, 0, 0], ["Ge", "1a", 0.0089, 0.0048, 0.5608], ["Ge", "1a", 0.1964, 0.4767, 0.3283], ["Ge", "1a", 0.5742, 0.9686, 0.8607], ["Ge", "1a", 0.6972, 0.4609, 0.6096], ["Ge", "1a", 0.7679, 0.4244, 0.1838], ["B", "1a", 0.0496, 0.6087, 0.7993], ["B", "1a", 0.1962, 0.2749, 0.699], ["B", "1a", 0.2046, 0.3166, 0.0078], ["B", "1a", 0.5095, 0.8182, 0.4039], ["B", "1a", 0.5388, 0.1186, 0.1699], ["B", "1a", 0.5529, 0.1175, 0.4889], ["O", "1a", 0.0129, 0.235, 0.0799], ["O", "1a", 0.0551, 0.1361, 0.7403], ["O", "1a", 0.0743, 0.4855, 0.6781], ["O", "1a", 0.1238, 0.5327, 0.96], ["O", "1a", 0.3227, 0.229, 0.8467], ["O", "1a", 0.3331, 0.2558, 0.521], ["O", "1a", 0.3383, 0.2793, 0.1468], ["O", "1a", 0.4924, 0.9245, 0.2339], ["O", "1a", 0.5086, 0.62, 0.4498], ["O", "1a", 0.542, 0.9111, 0.531], ["O", "1a", 0.6438, 0.1731, 0.2977], ["O", "1a", 0.6868, 0.1083, 0.9946], ["O", "1a", 0.686, 0.139, 0.6125], ["O", "1a", 0.9134, 0.4036, 0.3877], ["O", "1a", 0.9455, 0.8077, 0.7632]], "relaxed_in": "r²SCAN", "starting_structure": "a guess, made by putting other elements into another crystal's structure, and relaxing or resizing it with learned potentials"}, "values": {"largest_longitudinal_e_C_per_m2": 0.6, "largest_longitudinal_d_pC_per_N": 10.9, "largest_shear_d_pC_per_N": 19.9, "size_of_hydrostatic_d_pC_per_N": 7.1, "largest_longitudinal_g_mV_m_per_N": 104, "largest_thickness_coupling_k2_percent": 4.2, "largest_shear_thickness_coupling_k2_percent": 5.5, "largest_clamped_film_e31f_C_per_m2": 0.56, "largest_harvesting_figure_GPa": 3.3, "e_C_per_m2": {"e11": -0.04, "e12": -0.04, "e13": -0.49, "e14": -0.11, "e15": -0.21, "e16": 0.06, "e21": 0.14, "e22": 0.47, "e23": 0.13, "e24": -0.02, "e25": -0.13, "e26": -0.19, "e31": -0.11, "e32": -0.34, "e33": 0.11, "e34": 0.12, "e35": -0.35, "e36": -0.21}, "d_pC_per_N": {"d11": 0.3, "d12": 0.6, "d13": -2.9, "d14": -4.0, "d15": -4.5, "d16": 7.3, "d21": 0.3, "d22": 5.4, "d23": 0.0, "d24": 2.7, "d25": -1.7, "d26": -10.8, "d31": 1.6, "d32": -6.7, "d33": 1.3, "d34": 5.7, "d35": -5.6, "d36": -17.8}}, "ground_state": {"method": "r²SCAN", "program": "dft", "energy_above_hull_meV_per_atom": 100, "magnetic_order": "none"}, "notes_on_the_results": {"notes": ["Elastic constants, with the atoms free and no field: C₁₁ = 100, C₁₂ = 30.4, C₁₃ = 29.0, C₂₂ = 75.4, C₂₃ = 17.7, C₃₃ = 131, C₄₄ = 44.9, C₅₅ = 49.8 and C₆₆ = 17.1 GPa, among others.", "The longitudinal e is largest in size along (x, y, z) = (0.69, 0.14, 0.71), at −0.60 C/m². Of that, −0.46 comes from the electrons with the atoms held, and −0.14 from the atoms' shifts, to which the vibration at 107 cm⁻¹ (75% Ge and 22% O, by kinetic energy) gives −0.19.", "A plate's most nearly longitudinal thickness vibration has a coupling k² of up to 4.2%, with the plate's normal along (x, y, z) = (0.05, 0.98, −0.21). Along it, the static permittivity with the cell held is 8.4, and the stiffness against stretching is 79 GPa. A shear thickness vibration's k² is up to 5.5%, with the normal along (x, y, z) = (−0.50, −0.53, 0.69). Its motion is along (x, y, z) = (0.13, 0.92, 0.38), with an e of 0.41 C/m² in size and a stiffness at zero field of 34.1 GPa. The static permittivity along that normal is 9.5.", "In a film that its substrate holds in the plane, the transverse coefficient e₃₁,f, which is the charge on its faces for a stretch in the plane, is up to 0.56 C/m² in size, with the film's normal along (x, y, z) = (−0.99, 0.10, 0.13). With that normal, e₃₁,f is +0.56 C/m² for a stretch along (x, y, z) = (0.15, 0.30, 0.94), against −0.14 for one across that. Of the +0.56, +0.47 comes from the electrons with the atoms held, and +0.09 from the atoms' shifts, to which the vibration at 107 cm⁻¹ (75% Ge and 22% O, by kinetic energy) gives +0.16. The harvesting figure e₃₁,f²/ε is up to 3.3 GPa, with the normal along (x, y, z) = (−0.25, −0.15, 0.96), where e₃₁,f is 0.55 C/m² in size and the film's relative permittivity is 10.4.", "In size, the largest longitudinal d is 10.9 pC/N, along (x, y, z) = (−0.56, 0.69, 0.46). The largest voltage coefficient g of a plate with electrodes on its faces, which is d over the free crystal's permittivity, both along its normal, is 104 mV m/N, along (x, y, z) = (−0.52, 0.77, 0.36). The largest shear coefficient of any cut is 19.9 pC/N in size, with the field along (x, y, z) = (0.00, 0.11, 0.99), and the shear in the plane normal to the field. The hydrostatic coefficient, which is the polarisation that an equal pressure on all sides gives, is 7.1 pC/N in size."]}, "run_times": {"this_property": ["r²SCAN DFPT Γ-point phonons, permittivity and Born charges with their ground state (27 atoms, 36 k-points, further k-points of its own for the field's response): 4.5 min on 16 vCPUs (Intel Xeon).", "r²SCAN single point with Berry-phase polarisation, 13 runs (27 atoms, 4×4×4 k-mesh): 9 to 36 s each on 16 vCPUs, summing to 5.0 min.", "Together these used 2.5 vCPU-hours."]}}